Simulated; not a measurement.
{"formula": "GaBO3", "space_group": "R-3c", "property": "the gap in a hybrid whose share of exact exchange follows the crystal's screening", "method": {"name": "a dielectric-dependent hybrid, starting from the crystal as relaxed in r²SCAN", "program": "dft", "run_in": "DD-r²SCANH with spin–orbit coupling", "in_general": "DD-r²SCANH is r²SCAN with a share 1/ε∞ of exact exchange at every range. Elements beyond Ni bring spin–orbit coupling, except beside some lanthanides. Zero-point motion, narrowing wide gaps by up to 1 eV, is omitted. Allowing for both, over 39 solids (Riemelmoser et al., 2026, Nat. Commun. 17, 8323) its mean error was 0.1 eV for gaps under 4.5 eV and 0.4 above. HSE06 rivals it only below 2 eV. The DFT code gives the permittivity and the levels, and our own scripts find the band edges among them.", "caveats": ["This hybrid has no fitted number, but its authors chose r²SCAN as its base by agreement with measured band gaps, and this crystal may have been among those compared."]}, "notes": ["The DFT code calculated the crystal as relaxed in r²SCAN, with no atom moved, in the dielectric-dependent hybrid DD-r²SCANH, which here is r²SCAN with 28.9% exact exchange at every range."], "structure": {"cell": {"a": 4.572, "c": 14.198}, "sites": [["Ga", "6b", 0, 0, 0], ["B", "6a", 0, 0, 0.25], ["O", "18e", 0.301, 0, 0.25]], "relaxed_in": "r²SCAN", "starting_structure": "a measured one from the Crystallography Open Database"}, "values": {"band_gap_by_DD-r²SCANH_in_eV": 7.92, "excess_of_the_least_direct_gap_over_the_band_gap_by_DD-r²SCANH_in_eV": 0, "electronic_permittivity_by_r²SCAN": 3.46}, "notes_on_the_results": {"notes": ["That share is the inverse of the electronic permittivity, which by perturbation theory in r²SCAN is 3.46, the mean of the principal values 3.23, 3.57 and 3.57.", "Band gap in DD-r²SCANH, with spin–orbit coupling: 7.92 eV, direct, at Γ. Without the coupling the band gap is the same."]}, "run_times": {"this_calculation": ["r²SCAN DFPT permittivity and Born charges with their ground state (10 atoms, 100 k-points, further k-points of its own for the field's response): 16 s on 4 vCPUs (AMD EPYC).", "r²SCAN-based global hybrid single point with band energies (10 atoms, 4×4×4 k-mesh, bands at 1 k-point): 8 s on 16 vCPUs (AMD EPYC).", "r²SCAN+SOC single point with band energies (10 atoms, 108 k-points, with a search for the band edges over many further k-points): 6 s on 4 vCPUs (AMD EPYC 9R45).", "r²SCAN-based global hybrid+SOC single point (10 atoms, 4×4×4 k-mesh): 37 s on 16 vCPUs (AMD EPYC).", "Together these used 13 vCPU-minutes."]}}